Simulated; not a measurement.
{"formula": "Na2UNp2S6", "space_group": "C2/m", "property": "refractive index and optical absorption", "method": {"name": "r²SCAN+rVV10 by independent particles, moved to HSE06's gap, without excitons, local fields, phonons or spin–orbit coupling", "program": "dft", "known_error": "We have no test on magnets, and in our tests on 54 other crystals with direct gaps over 1.2 eV, it missed the refractive index measured below the gap by 3% on average."}, "notes": ["Spin–orbit coupling, which is left out, splits a partly filled f shell, and may change the gap and this spectrum markedly.", "The onsets share the error of HSE06's gap. We have no test on such magnets, and in our tests on four magnetic dioxides of actinides HSE06 missed the measured gap by 0.3 eV on average.", "Coordinates of k are in the reciprocal axes of the conventional cell.", "The remaining notes are on the crystal's structure and ground state.", "A partly filled 5f shell has several states in r²SCAN, and a calculation can end in one that is up to 0.1 eV per atom above the lowest, with another gap and another ranking of the magnetic orders.", "The ground state's moments on uranium and neptunium are the spins alone, without the orbital moments that spin–orbit coupling brings. The real moments on uranium and neptunium, and their order, may be quite different, or they may vanish.", "r²SCAN puts the filled 5f levels of uranium and neptunium too high and the empty ones too low, so the real gap may be much wider than r²SCAN's.", "r²SCAN+rVV10 can choose the wrong magnetic order, or give one to a crystal that really has none."], "caution": "The crystal's structure or ground state is in some doubt; see the notes after the results.", "values": {"refractive_index_at_long_wavelengths": 2.62, "electronic_permittivity": 6.84, "refractive_index_at_589_nm": 2.48, "refractive_index_at_589_nm_by_polarisation": {"along b": 2.19, "nearly perpendicular to the ab plane": 2.27, "at 3° from a": 3.34}, "birefringence_at_long_wavelengths": 0.753, "birefringence_at_589_nm": 1.147, "abbe_number": null, "onset_of_direct_absorption_at_1_per_μm_eV": 1.69, "onset_above_band_gap_eV": 0.18, "onset_of_direct_absorption_at_10_per_μm_eV": 1.82, "direct_absorption_at_589_nm_per_μm": 22, "efficiency_of_an_ideal_solar_cell_0.5_μm_thick_by_direct_absorption_percent": 25.0}, "structure": {"cell": {"a": 7.077, "b": 12.135, "c": 6.895, "beta": 109.8}, "sites": [["Na", "4g", 0, 0.1689, 0], ["U", "2c", 0, 0, 0.5], ["Np", "4h", 0, 0.3359, 0.5], ["S", "4i", 0.2468, 0, 0.2696], ["S", "8j", 0.2366, 0.1652, 0.7268]], "relaxed_in": "r²SCAN+rVV10", "starting_structure": "a calculated one from the Alexandria database"}, "ground_state": {"method": "r²SCAN+rVV10", "program": "dft", "energy_above_hull_meV_per_atom": 57, "magnetic_order": "ferromagnetic", "kind_of_order_is_decided_in_this_method": false}, "notes_on_the_results": {"notes": ["Every transition is moved up by 1.26 eV, which makes the least direct gap 1.69 eV, as in HSE06. The band gap in HSE06 is 1.52 eV, and without phonons nothing is absorbed between the two.", "The transition across r²SCAN+rVV10's least direct gap, at the zone-boundary point k = (0, 1, 0.5), is forbidden or nearly so: its Kane energy 2|p|²/m is under 0.01 eV. No transition at that point up to 3.0 eV higher has a mean Kane energy of 1 eV.", "Some polarisation reaches 1 per μm at 1.69 eV, and at 1.84 eV all of them do, a spread of 0.15 eV. The first polarisation lies along a and the last perpendicular to the ab plane, 89° apart.", "Up to 9 eV, the mean ε₂, smoothed by 0.1 eV, has peaks of 7.9 at 1.9 eV and 6.2 at 5.6 eV.", "Light of 589 nm lies above the direct gap, so the index there is the real part of a complex one, which we haven't tested and which can change fast with the wavelength. The mean index doesn't rise from 656 nm to 486, where it is 3.56 and 2.37, so it has no Abbe number.", "Sunlight (AM1.5G) offers 28.3 mA/cm² above the band gap of 1.52 eV, of which a film 500 nm thick on a mirror, with no reflection at its front, absorbs 22.4 by direct transitions. With only the radiative loss of a perfect absorber with that gap, a film's efficiency would be 25.0%. That is as uncertain as the absorption near the edge.", "The shift exceeds the gap that it corrects, so the strength of the absorption near the edge is uncertain. Where that absorption is strong, the index is uncertain too, even at long wavelengths. In a magnet one shift for all transitions is crude, and those within an ion's own shell, which colour many such crystals, are missing. With uranium and Np, spin–orbit coupling could lower the edge by anything from almost nothing to about 1.2 eV, and no value from this spectrum is corrected for that. If p, d or f levels of uranium and Np form a band edge, spin–orbit coupling mixes them, which can brighten a weak or forbidden transition, though not one that parity forbids, and can shrink the spread between polarisations. r²SCAN+rVV10 misplaces the f levels of uranium and Np, so the transitions from or to them are unreliable.", "The remaining notes are on the crystal's structure and ground state.", "The magnetic order is undecided, since an order that lay near or below parallel spins in rougher runs has no final run on this structure."]}, "run_times": {"this_property": ["HSE06 single point with band energies, 2 runs (11 atoms, 3×3×3 k-mesh, bands at 11 k-points, spin-polarised): 24 to 29 min each on 16 vCPUs (Intel Xeon).", "PBEsol+U single point, 2 runs (11 atoms, 8 k-points, spin-polarised): 23 to 85 s each on 4 vCPUs (Intel Xeon).", "PBEsol+U search for the lowest filling of the orbitals (11 atoms, 8 k-points, spin-polarised, light settings): 1.8 min on 4 vCPUs (Intel Xeon).", "r²SCAN+rVV10 single point with independent-particle optics, with its SCF unconverged, 2 runs (11 atoms, 180 k-points, 87 empty bands, spin-polarised): 6.2 to 9.4 min each on 16 vCPUs (Intel Xeon).", "r²SCAN+rVV10 single point with independent-particle optics (11 atoms, 180 k-points, 87 empty bands, k·p interpolation between the k-points, spin-polarised): 24 min on 32 vCPUs (Intel Xeon).", "r²SCAN+rVV10 single point with independent-particle optics (11 atoms, 180 k-points, 1 k-point for the optics, 51 empty bands, spin-polarised): 18 min on 16 vCPUs (Intel Xeon).", "Together these used 36 vCPU-hours."]}}